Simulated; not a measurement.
{"formula": "In2S3", "space_group": "R-3c", "property": "point defect", "of": {"defect": "S vacancy"}, "method": {"name": "DD-RSH-CAM supercell at one k-point, with the atoms held where r²SCAN left them after a search in PBEsol, and corrected for its size", "program": "VASP 6.6.1, with our DFT code for the band gap and the permittivities, and pydefect 0.10.1 for the correction", "known_error": "Seven anion vacancies' levels were 0.2 eV from measured ones on average."}, "notes": ["Charges from +2 to −4 were calculated, in a supercell of 50 atoms whose images lie 9.6 Å apart. There, at one mean-value k-point, away from Γ, VASP relaxed 20 defect structures with PBEsol, and then, with r²SCAN, the best at each charge that the defect held. A relaxation stops, often at its first step in the second functional, once it is predicted to gain under 4 meV more in the first or 8 meV in the second, and that gain is counted. One that runs out of steps may have up to 50 meV left. The size correction (after Kumagai and Oba) uses a static permittivity of 17 to 22 by axis.", "A shallow level's depth isn't the hybrid's own, since the model takes its mass and permittivity from the study in r²SCAN.", "The remaining notes are on the crystal's structure and ground state.", "The measured crystal that matches it was made under high pressure, and may be only metastable at normal pressure.", "A real form can lie above another if it is made at high pressure or temperature. DFT can also misrank two forms, as r²SCAN puts rutile above anatase, and hcp Co above bcc."], "values": {"host_band_gap_eV": 1.57, "stable_charges": [2, 1, 0], "transition_levels": [{"charges": "+2/+1", "above_valence_band_eV": 1.55, "below_conduction_band_eV": 0.02, "kind": "shallow donor"}, {"charges": "+1/0", "above_valence_band_eV": 1.57, "below_conduction_band_eV": 0.0, "kind": "shallow donor"}]}, "structure": {"cell": {"a": 6.6, "c": 17.729}, "sites": [["In", "12c", 0, 0, 0.1456], ["S", "18e", 0.2996, 0, 0.25]], "relaxed_in": "r²SCAN", "starting_structure": "a measured one from the Crystallography Open Database"}, "ground_state": {"method": "r²SCAN", "program": "our DFT code", "energy_above_hull_meV_per_atom": 21, "magnetic_order": "none"}, "notes_on_the_results": {"notes": ["VASP then ran DD-RSH-CAM on two of the defect's structures and on the perfect cell, with the atoms held. Those are the states that were stable in r²SCAN or might become so, and the hybrid hasn't tested any other charge. The valence-band top is the perfect cell's highest level, moved by r²SCAN's step from its k-point to the true top, and the gap of 1.6 eV is DD-RSH-CAM's by our DFT code. DD-RSH-CAM's share of exact exchange falls from 100% at short range to 13% at long range, which is the inverse of the crystal's electronic permittivity, and is half way between at 0.4 Å.", "As the Fermi level rises through the gap, the defect's charge goes from +2 to +1, then 0. (+2/+1) is shallow: no deeper state of its electron was found, and a hydrogen-like model with a calculated band mass of 0.12 free-electron masses binds it by roughly 0.018 eV. (+1/0) is shallow: no deeper state of its electron was found, and a hydrogen-like model with a calculated band mass of 0.12 free-electron masses binds it by under 0.01 eV. No negative state was found to be stable in the gap.", "Counting from the valence-band top, the study from r²SCAN's energies, in HSE06's gap of 1.4 eV, has (+2/+1) shallow, about 0.018 eV from the conduction-band bottom by a hydrogen-like model; (+1/0) shallow, under 0.01 eV from the conduction-band bottom by a hydrogen-like model.", "At a charge of +2, its 4 nearest In (at first 2.57 to 2.71 Å away) move about 0.3 Å outwards.", "The remaining notes are on the crystal's structure and ground state.", "The crystal lies 21 meV per atom above another structure of this formula, a measured one (COD 4000813) in space group I4_1/amd.", "At its size, the gap in r²SCAN is typically 20 to 40% too narrow, by our tests, and can be under half the real one."]}, "run_times": {"this_property": ["Our DFT code, r²SCAN DFPT permittivity and Born charges with their ground state (10 atoms, 100 k-points, 8×8×8 k-mesh for the density and further k-points of its own for the field's response): 31 s on 16 vCPUs (AMD EPYC).", "Our DFT code, RPA@r²SCAN dielectric matrix at one q-point with its ground state (10 atoms, 4 k-points, 930 empty bands, 150 eV screening cutoff): 15 s on 16 vCPUs (AMD EPYC).", "Our DFT code, DD-RSH-CAM single point (10 atoms, 4×4×4 k-mesh): 32 s on 16 vCPUs (AMD EPYC).", "Our DFT code, DD-RSH-CAM's screened stand-in single point with band energies (10 atoms, 4×4×4 k-mesh, bands at 2 k-points): 51 s on 16 vCPUs (AMD EPYC).", "Our DFT code, r²SCAN single point (10 atoms, 50 k-points): 3 s on 4 vCPUs (AMD EPYC 9R45).", "Our DFT code, HSE06 single point with band energies (10 atoms, 4×4×4 k-mesh, bands at 2 k-points): 26 s on 16 vCPUs (AMD EPYC).", "Our DFT code, r²SCAN single point with band energies (10 atoms, 108 k-points, bands at 4 k-points): 4 s on 4 vCPUs (AMD EPYC 9R45).", "Our DFT code, r²SCAN DFPT Γ-point phonons, permittivity and Born charges with their ground state (10 atoms, 100 k-points, 8×8×8 k-mesh for the density and further k-points of its own for the field's response): 2.5 min on 4 vCPUs (Intel Xeon 6975P-C).", "pydefect, finite-size charge corrections, 26 runs: 1 to 3 s each on 4 vCPUs (AMD EPYC), summing to 56 s.", "Its runs, timed or not, include those on the perfect crystal, and the semilocal search for the defect's structures."]}}